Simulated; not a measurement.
{"formula": "Sr2GeBr6", "space_group": "P2_1/c", "property": "Bader charges", "method": {"name": "r²SCAN+rVV10, with Bader's analysis of the density", "program": "our DFT code", "known_error": "In our tests on over 100 crystals, our DFT code's and VASP's mean charges of an element differed by 0.01 e in the median, and by about 0.3 e at most, in perchlorates, where our DFT code's match a calculation with all the electrons."}, "notes": ["A Bader charge is not an oxidation state: in a salt it's usually smaller, and in an alloy it also counts how the atoms share the space.", "Our own script averages the atoms' charges, and gives any maximum of the density on a bond between two like atoms of a non-metal or metalloid to those atoms.", "The remaining notes are on the crystal's structure and ground state.", "The gap of a halide in r²SCAN+rVV10 is typically 25 to 35% too narrow, by our tests."], "values": {"mean_charges_e": {"Sr": 1.61, "Ge": 0.98, "Br": -0.7}, "mean_basin_volumes_Å3": {"Sr": 19.5, "Ge": 16.9, "Br": 36.2}}, "structure": {"cell": {"a": 6.884, "b": 7.938, "c": 12.044, "beta": 123.9}, "sites": [["Sr", "4e", 0.2905, 0.1121, 0.7487], ["Ge", "2a", 0, 0, 0], ["Br", "4e", 0.1318, 0.0338, 0.2614], ["Br", "4e", 0.2227, 0.6864, 0.0591], ["Br", "4e", 0.3992, 0.1761, 0.0629]], "relaxed_in": "r²SCAN+rVV10", "starting_structure": "a calculated one from the Alexandria database"}, "ground_state": {"method": "r²SCAN+rVV10", "program": "our DFT code", "energy_above_hull_meV_per_atom": 11, "magnetic_order": "none"}, "run_times": {"this_property": ["Our DFT code, r²SCAN+rVV10 single point with Bader charges (18 atoms, 72 k-points): 27 s on 16 vCPUs (Intel Xeon)."]}}